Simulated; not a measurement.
{"subject": "A step of wet etching: the Si–N bond of Si(NHSiH₃)₂(NH₂)–NHSiH₃, attacked in water by HO₂⁻, keeping its O–O bond, with 3 further water molecules", "context": "The cluster is a free molecule that stands for one site of silicon nitride, with no lattice to hold it. The etchant is met in the SC-1 clean. Clusters and etchants are crossed systematically, so this needn't be a workable etch, and one step's rate isn't a film's etch rate.", "cluster_smiles": "N[Si:1](N[SiH3])(N[SiH3])[NH:2][SiH3]", "etchant_smiles": "[O-:3]O", "numbered_atoms": "1 is the centre, 2 leaves it, and 3 or an atom like it attacks. Protons on N, O, S and halogens are free to move, so the names are of the starting forms.", "total_charge": -1, "method": {"search": "A learned potential (OrbMol-v2), with a correction for the solvent that we fitted to DFT, searched at random for the complexes, intermediates and saddles, with protons passing directly or by way of the other molecules. It kept only paths on which the named etchant breaks the named bond, though a water may bind the centre too, and which leave the cluster's other bonds whole. So an attack by another of the molecules, on another bond or on a capping group may be faster. Most of that search ran on a quicker network that we taught to copy the potential, which then refined the lowest. All structures are closed shells, so no path by way of radicals, or of the solid's own electrons and holes, was searched.", "structures_and_vibrations": "B3LYP-D4 in PySCF, in a C-PCM continuum of water with SMD's radii (but at least 2 Å for metals), then converged the lowest candidates, followed each saddle downhill to both its ends by relaxations in short steps, and gave the vibrations, by differences of its forces. Its basis is def2-SVP on H to F, and def2-TZVP on heavier atoms without the main groups' f functions, with diffuse functions on N, chalcogens and halogens. Every structure, vibration and energy here is from DFT or beyond. ", "energies": "Final energies are single points by PySCF, in the def2-TZVPD basis with density fitting, in SMD's continuum of water at 25 °C, with SMD18's radii for Br and I and at least 2 Å for each metal. Elements past Kr have def2's scalar-relativistic core potentials, and there is no other relativity, no spin–orbit coupling and no counterpoise correction. The second continuum is C-PCM, with 1.2 times the van der Waals radii (1.32 Å for H, and at least 2.4 Å for metals) and no surface tensions. The values in a vacuum are on the same structures. There most ions with two or more negative charges don't bind their last electrons, which only the basis holds in. CCSD(T) is a composite estimate of its basis limit in a vacuum, with ωB97M-V's solvation energy added: Hartree–Fock in quadruple zeta, MP2's correlation extrapolated from triple and quadruple zeta (both by PySCF), and Psi4's DLPNO-CCSD(T) less its local MP2 in triple zeta, with its normal cut-offs, but for a tight one on pairs and looser ones on triples. The bases are jun-cc-pV(n+d)Z for H, B to F and Al to Cl, cc-pwCVnZ for the d block, and aug-cc-pwCVnZ less its highest diffuse shell for the heavier p block, with core potentials from Cu on. The d block's outer cores and the heavier p block's d shells are correlated, and other cores are frozen. On 14 small reactions of ours, the local approximation was 0.014 eV (0.6% of their mean size) from canonical CCSD(T) on average, and at most 0.04 eV (3%), and bound every complex a little too weakly.", "charges_and_bond_orders": "Charges, Wiberg's bond orders (both in intrinsic atomic orbitals) and frontier levels are ωB97M-V's in SMD. Atoms are numbered by their lines in that point's own structure, and angles are in degrees.", "free_energies": "A free energy adds to each method's energy the zero-point and thermal terms of a rigid rotor and harmonic oscillator, with Grimme's free-rotor entropy for soft modes, at 1 mol/L. Each state is the lowest arrangement that was found for it, with no symmetry number or entropy of conformers, so values are for one bond. Changes of conformer and of hydrogen bonds, the moves of protons away from an intermediate's centre or within the reactants' and products' complexes, and a metal's uptake of water are all taken to be fast.", "barriers_and_rates": "The barrier is the largest rise in free energy along the path, from the separate reactants, their complex, or any intermediate that is reached before that rise's top. B3LYP-D4, with estimated thermal terms, judges which minima off the path are so reached. But where such a minimum seemed deep enough to raise the barrier, and its way in lay within about 30 kJ/mol of that top, ωB97M-V at 25 °C settles it for all methods. Every method's barrier is along the path that is lowest by ωB97M-V, which needn't be its own lowest. Rates are Eyring's, with no tunnelling or recrossing. The continuum is that of pure water at 25 °C at every temperature, which is a rough stand-in for a hot or concentrated bath, and its own entropy is counted in the energy. Bringing molecules together costs a gas's entropy here, so a barrier from the separate reactants probably grows too fast with temperature, by roughly 15 kJ/mol in 100 K, and these rates give no reliable activation energy."}, "known_errors": "These calculations missed their check against measurements, in every method. On 31 measured rates of molecules in water, ωB97M-V's barriers are 13 kJ/mol (17%) off on average, which is over a hundredfold in rate. It orders 49 of 53 clearly different pairs of molecules' rates rightly, but its differences are about as far off as the measured ones are large. Against 19 etch rates of Si, Ge and their compounds, each taken as one site's barrier, it's 27 kJ/mol (30%) off, and orders only 16 of 21 clear pairs rightly, so it doesn't predict selectivities. Its 22 activation energies are 30 kJ/mol (51%) too low on average. No molecule tested an oxidation, fluoride's attack on Si, or any bond of Si or Ge but Si–O, and nothing tested HfO₂, ZrO₂, a low-k film or any III–V compound but AlN. For Si–N bonds, ωB97M-V's barriers are 38 kJ/mol (40%) too low on average against six etch rates of silicon nitride, and they wrongly make it faster than silica in dilute HF. In our own tests, three new searches in place of the one, with an earlier and less thorough way of following them up, moved 102 barriers by 4 kJ/mol (6%) on average, 13 of them by over 10, and by at most 26. Converging and vibrating the structures again in a triple-zeta basis on every atom moved 21 smaller cases' barriers by 1.2 kJ/mol (1.4%) on average, and by at most 4. The forces leave out the grid's response. Adding it, on a finer grid, moved 34 structures' free energies by 0.3 kJ/mol on average (0.4% of a typical barrier), and by at most 3.", "separate_reactants": {"about": "The zero of every level is the cluster alone at 1 mol/L, and the etchant together with its waters at 1 mol/L, each in the continuum. The etchant's waters are arranged as in a further search, for forms with fewer hydrogen bonds, whose softer vibrations lower the free energy. ", "cluster": {"centre": "Si2", "centre's_charge": 1.76, "centre's_neighbours": [{"atoms": "Si2–N7", "group": "NH(Si), which leaves", "length_ang": 1.724, "bond_order": 0.75, "charge": -1.2, "hydrogen_bonds_accepted": 0}, {"atoms": "Si2–N1", "group": "NH₂", "length_ang": 1.716, "bond_order": 0.82, "charge": -1.05, "hydrogen_bonds_accepted": 0, "angle_from_the_leaving_atom": 110}, {"atoms": "Si2–N3", "group": "NH(Si)", "length_ang": 1.729, "bond_order": 0.73, "charge": -1.2, "hydrogen_bonds_accepted": 0, "angle_from_the_leaving_atom": 106}, {"atoms": "Si2–N5", "group": "NH(Si)", "length_ang": 1.72, "bond_order": 0.76, "charge": -1.19, "hydrogen_bonds_accepted": 0, "angle_from_the_leaving_atom": 109}], "highest_filled_eV": -9.426, "lowest_empty_eV": 0.859}, "etchant_with_its_waters": {"molecules": "HO₂⁻ + 3 H₂O", "highest_filled_eV": -8.871, "imaginary_modes_counted_as_real_per_cm": ["54i"]}}, "mechanism": "associative: the centre takes a new group, and the bond breaks afterwards", "lowest_path_found": [{"point": "the reactants' complex", "molecules": "Si₄H₁₄N₄ + HO₂⁻ + 3 H₂O", "free_energy_at_25_C_kJ_per_mol": {"ωB97M-V": 18.5, "PBE0-D3(BJ)": 15.0, "r²SCAN-D4": 11.7, "LC-ωPBE-D3(BJ)": 20.6, "ωB97M-V in C-PCM": 23.3}, "energy_without_thermal_terms_by_ωB97M-V_kJ_per_mol": -43.4, "centre": "Si2", "centre's_charge": 1.75, "centre's_neighbours": [{"atoms": "Si2–N7", "group": "NH(Si), which leaves", "length_ang": 1.725, "bond_order": 0.76, "charge": -1.19, "hydrogen_bonds_accepted": 0}, {"atoms": "Si2–N1", "group": "NH₂", "length_ang": 1.735, "bond_order": 0.77, "charge": -1.01, "hydrogen_bonds_accepted": 1, "angle_from_the_leaving_atom": 116}, {"atoms": "Si2–N3", "group": "NH(Si)", "length_ang": 1.711, "bond_order": 0.78, "charge": -1.2, "hydrogen_bonds_accepted": 0, "angle_from_the_leaving_atom": 110}, {"atoms": "Si2–N5", "group": "NH(Si)", "length_ang": 1.723, "bond_order": 0.75, "charge": -1.19, "hydrogen_bonds_accepted": 0, "angle_from_the_leaving_atom": 106}], "imaginary_modes_counted_as_real_per_cm": ["39i", "6i"]}, {"point": "saddle 1", "what": "Between the two ends of its descents, Si2–O10 forms.", "unstable_mode_per_cm": "112i", "that_mode_mostly_changes": ["Si2–O10"], "free_energy_at_25_C_kJ_per_mol": {"ωB97M-V": 51.7, "PBE0-D3(BJ)": 54.1, "r²SCAN-D4": 48.0, "LC-ωPBE-D3(BJ)": 55.4, "ωB97M-V in C-PCM": 54.6}, "energy_without_thermal_terms_by_ωB97M-V_kJ_per_mol": -29.4, "centre": "Si2", "centre's_charge": 1.71, "centre's_neighbours": [{"atoms": "Si2–N7", "group": "NH(Si), which leaves", "length_ang": 1.721, "bond_order": 0.77, "charge": -1.17, "hydrogen_bonds_accepted": 0}, {"atoms": "Si2–N1", "group": "NH₂", "length_ang": 1.741, "bond_order": 0.77, "charge": -0.99, "hydrogen_bonds_accepted": 1, "angle_from_the_leaving_atom": 118}, {"atoms": "Si2–N3", "group": "NH(Si)", "length_ang": 1.748, "bond_order": 0.71, "charge": -1.17, "hydrogen_bonds_accepted": 1, "angle_from_the_leaving_atom": 115}, {"atoms": "Si2–N5", "group": "NH(Si)", "length_ang": 1.762, "bond_order": 0.69, "charge": -1.19, "hydrogen_bonds_accepted": 0, "angle_from_the_leaving_atom": 101}, {"atoms": "Si2–O10", "group": "O(O)", "length_ang": 2.465, "bond_order": 0.16, "charge": -0.55, "hydrogen_bonds_accepted": 2, "angle_from_the_leaving_atom": 76}]}, {"point": "intermediate 1", "what": "an adduct", "molecules": "Si₄H₁₅N₄O₂⁻ + 3 H₂O", "free_energy_at_25_C_kJ_per_mol": {"ωB97M-V": 36.3, "PBE0-D3(BJ)": 40.1, "r²SCAN-D4": 32.8, "LC-ωPBE-D3(BJ)": 40.9, "ωB97M-V in C-PCM": 35.5}, "energy_without_thermal_terms_by_ωB97M-V_kJ_per_mol": -50.3, "centre": "Si2", "centre's_charge": 1.68, "centre's_neighbours": [{"atoms": "Si2–N7", "group": "NH(Si), which leaves", "length_ang": 1.746, "bond_order": 0.74, "charge": -1.17, "hydrogen_bonds_accepted": 0}, {"atoms": "Si2–N1", "group": "NH₂", "length_ang": 1.762, "bond_order": 0.73, "charge": -0.98, "hydrogen_bonds_accepted": 1, "angle_from_the_leaving_atom": 121}, {"atoms": "Si2–N3", "group": "NH(Si)", "length_ang": 1.778, "bond_order": 0.68, "charge": -1.17, "hydrogen_bonds_accepted": 0, "angle_from_the_leaving_atom": 119}, {"atoms": "Si2–N5", "group": "NH(Si)", "length_ang": 1.82, "bond_order": 0.61, "charge": -1.18, "hydrogen_bonds_accepted": 0, "angle_from_the_leaving_atom": 94}, {"atoms": "Si2–O10", "group": "O(O)", "length_ang": 1.96, "bond_order": 0.38, "charge": -0.51, "hydrogen_bonds_accepted": 2, "angle_from_the_leaving_atom": 83}]}, {"point": "saddle 2", "what": "Between the two ends of its descents, H28 moves from O10 to N7.", "unstable_mode_per_cm": "913i", "that_mode_mostly_changes": ["N7–H28", "O10–H28"], "free_energy_at_25_C_kJ_per_mol": {"ωB97M-V": 66.7, "PBE0-D3(BJ)": 60.2, "r²SCAN-D4": 48.1, "LC-ωPBE-D3(BJ)": 69.7, "ωB97M-V in C-PCM": 65.3}, "energy_without_thermal_terms_by_ωB97M-V_kJ_per_mol": -17.7, "centre": "Si2", "centre's_charge": 1.67, "centre's_neighbours": [{"atoms": "Si2–N7", "group": "NH(Si), which leaves", "length_ang": 1.976, "bond_order": 0.47, "charge": -1.07, "hydrogen_bonds_accepted": 1}, {"atoms": "Si2–N1", "group": "NH₂", "length_ang": 1.757, "bond_order": 0.75, "charge": -1.0, "hydrogen_bonds_accepted": 1, "angle_from_the_leaving_atom": 88}, {"atoms": "Si2–N3", "group": "NH(Si)", "length_ang": 1.761, "bond_order": 0.71, "charge": -1.15, "hydrogen_bonds_accepted": 1, "angle_from_the_leaving_atom": 93}, {"atoms": "Si2–N5", "group": "NH(Si)", "length_ang": 1.819, "bond_order": 0.61, "charge": -1.17, "hydrogen_bonds_accepted": 0, "angle_from_the_leaving_atom": 171}, {"atoms": "Si2–O9", "group": "O(O)", "length_ang": 1.749, "bond_order": 0.61, "charge": -0.56, "hydrogen_bonds_accepted": 0, "angle_from_the_leaving_atom": 86}], "other_changing_bonds": [{"atoms": "N7–H28", "length_ang": 1.299, "bond_order": 0.41}, {"atoms": "O10–H28", "length_ang": 1.191, "bond_order": 0.44}]}, {"point": "intermediate 2", "what": "an adduct", "molecules": "Si₄H₁₅N₄O₂⁻ + 3 H₂O", "free_energy_at_25_C_kJ_per_mol": {"ωB97M-V": 61.3, "PBE0-D3(BJ)": 59.9, "r²SCAN-D4": 49.7, "LC-ωPBE-D3(BJ)": 66.8, "ωB97M-V in C-PCM": 65.5}, "energy_without_thermal_terms_by_ωB97M-V_kJ_per_mol": -30.4, "centre": "Si2", "centre's_charge": 1.69, "centre's_neighbours": [{"atoms": "Si2–N7", "group": "NH₂(Si), which leaves", "length_ang": 2.172, "bond_order": 0.32, "charge": -0.97, "hydrogen_bonds_accepted": 0}, {"atoms": "Si2–N1", "group": "NH₂", "length_ang": 1.75, "bond_order": 0.76, "charge": -1.0, "hydrogen_bonds_accepted": 1, "angle_from_the_leaving_atom": 84}, {"atoms": "Si2–N3", "group": "NH(Si)", "length_ang": 1.748, "bond_order": 0.73, "charge": -1.16, "hydrogen_bonds_accepted": 1, "angle_from_the_leaving_atom": 89}, {"atoms": "Si2–N5", "group": "NH(Si)", "length_ang": 1.789, "bond_order": 0.65, "charge": -1.17, "hydrogen_bonds_accepted": 0, "angle_from_the_leaving_atom": 173}, {"atoms": "Si2–O9", "group": "O(O)", "length_ang": 1.708, "bond_order": 0.68, "charge": -0.58, "hydrogen_bonds_accepted": 0, "angle_from_the_leaving_atom": 85}]}, {"point": "saddle 3", "what": "Between the two ends of its descents, Si2–N7 breaks.", "unstable_mode_per_cm": "86i", "that_mode_mostly_changes": ["Si2–N7"], "free_energy_at_25_C_kJ_per_mol": {"ωB97M-V": 65.4, "PBE0-D3(BJ)": 66.0, "r²SCAN-D4": 55.7, "LC-ωPBE-D3(BJ)": 73.1, "ωB97M-V in C-PCM": 69.9}, "energy_without_thermal_terms_by_ωB97M-V_kJ_per_mol": -25.4, "centre": "Si2", "centre's_charge": 1.71, "centre's_neighbours": [{"atoms": "Si2–N7", "group": "NH₂(Si), which leaves", "length_ang": 2.376, "bond_order": 0.23, "charge": -0.99, "hydrogen_bonds_accepted": 0}, {"atoms": "Si2–N1", "group": "NH₂", "length_ang": 1.748, "bond_order": 0.75, "charge": -0.99, "hydrogen_bonds_accepted": 1, "angle_from_the_leaving_atom": 80}, {"atoms": "Si2–N3", "group": "NH(Si)", "length_ang": 1.738, "bond_order": 0.74, "charge": -1.16, "hydrogen_bonds_accepted": 1, "angle_from_the_leaving_atom": 87}, {"atoms": "Si2–N5", "group": "NH(Si)", "length_ang": 1.767, "bond_order": 0.68, "charge": -1.18, "hydrogen_bonds_accepted": 0, "angle_from_the_leaving_atom": 174}, {"atoms": "Si2–O9", "group": "O(O)", "length_ang": 1.691, "bond_order": 0.71, "charge": -0.59, "hydrogen_bonds_accepted": 0, "angle_from_the_leaving_atom": 83}]}, {"point": "the products' complex", "molecules": "Si₃H₁₂N₃O₃⁻ + SiH₅N + 2 H₂O", "free_energy_at_25_C_kJ_per_mol": {"ωB97M-V": -13.6, "PBE0-D3(BJ)": -7.7, "r²SCAN-D4": -22.8, "LC-ωPBE-D3(BJ)": -7.6, "ωB97M-V in C-PCM": -7.6}, "energy_without_thermal_terms_by_ωB97M-V_kJ_per_mol": -96.0, "centre": "Si2", "centre's_charge": 1.75, "centre's_neighbours": [{"atoms": "Si2–N7", "group": "NH₂(Si), which leaves", "length_ang": 3.926, "bond_order": 0, "charge": -1.04, "hydrogen_bonds_accepted": 0}, {"atoms": "Si2–N1", "group": "NH₃", "length_ang": 2.022, "bond_order": 0.4, "charge": -0.76, "hydrogen_bonds_accepted": 0}, {"atoms": "Si2–N3", "group": "NH(Si)", "length_ang": 1.743, "bond_order": 0.73, "charge": -1.18, "hydrogen_bonds_accepted": 0}, {"atoms": "Si2–N5", "group": "NH(Si)", "length_ang": 1.746, "bond_order": 0.72, "charge": -1.18, "hydrogen_bonds_accepted": 1}, {"atoms": "Si2–O10", "group": "O(O)", "length_ang": 1.781, "bond_order": 0.53, "charge": -0.59, "hydrogen_bonds_accepted": 0}, {"atoms": "Si2–O13", "group": "OH", "length_ang": 1.675, "bond_order": 0.72, "charge": -0.95, "hydrogen_bonds_accepted": 0}], "imaginary_modes_counted_as_real_per_cm": ["7i"]}], "barrier": {"at_25_C_kJ_per_mol": {"ωB97M-V": 66.7, "PBE0-D3(BJ)": 66.0, "r²SCAN-D4": 55.7, "LC-ωPBE-D3(BJ)": 73.1, "ωB97M-V in C-PCM": 69.9}, "range_over_the_methods_kJ_per_mol": 17.4, "that_range_as_percent_of_ωB97M-V's_barrier": 26, "by_ωB97M-V_it_runs": "from the separate reactants to saddle 2", "its_parts_by_ωB97M-V_kJ_per_mol": {"energy_in_a_vacuum": -80.7, "the_continuum": 63.0, "zero_point_energy": 14.5, "thermal_enthalpy": -9.8, "minus_T_times_entropy": 79.8}, "the_same_rise_by_the_structures'_B3LYP-D4_kJ_per_mol": 81.8}, "rates": [{"celsius": 25, "barrier_by_ωB97M-V_kJ_per_mol": 66.7, "log10_of_the_rate_per_second_with_1_mol_per_L_of_etchant": {"ωB97M-V": 1.1, "PBE0-D3(BJ)": 1.2, "r²SCAN-D4": 3.0, "LC-ωPBE-D3(BJ)": 0.0, "ωB97M-V in C-PCM": 0.5}, "log10_of_the_dilute_rate_constant_from_the_separate_reactants_by_ωB97M-V_L_per_mol_s": 1.1}, {"celsius": 80, "barrier_by_ωB97M-V_kJ_per_mol": 80.7, "log10_of_the_rate_per_second_with_1_mol_per_L_of_etchant": {"ωB97M-V": 0.9, "PBE0-D3(BJ)": 1.1, "r²SCAN-D4": 2.6, "LC-ωPBE-D3(BJ)": 0.0, "ωB97M-V in C-PCM": 0.5}}], "net_reaction": {"about": "That bond's reaction with the neutral reagent, between separate molecules in the continuum with no explicit water, each at 1 mol/L but for water, which is pure. Against eight measured equilibria, ωB97M-V's net reactions are 28 kJ/mol (109%) too favourable for the four in which HF replaces a borate's OH, and 6 (47%) off on average for the rest.", "smiles": "N[Si](N[SiH3])(N[SiH3])N[SiH3] + OO >> N[SiH3] + N[Si](N[SiH3])(N[SiH3])OO", "free_energy_at_25_C_kJ_per_mol": {"ωB97M-V": -23.8, "PBE0-D3(BJ)": -18.2, "r²SCAN-D4": -29.6, "LC-ωPBE-D3(BJ)": -14.9, "CCSD(T)": -24.0, "ωB97M-V in C-PCM": -27.8}, "energy_without_thermal_terms_by_ωB97M-V_kJ_per_mol": -17.8}, "other_saddles_or_held_points": {"about": "These are the structures' own B3LYP-D4 energies, with no thermal terms, above the reactants' complex. None is on the paths above.", "list": [{"between": ["the products' complex", "an adduct"], "is_a_saddle": true, "energy_kJ_per_mol": 26.4, "changing_bonds_ang": ["Si–N 2.51"]}, {"between": ["an adduct", "an adduct"], "is_a_saddle": true, "energy_kJ_per_mol": 42.5, "changing_bonds_ang": ["N–H 1.35", "O–H 1.17"]}, {"between": ["an adduct", "an adduct"], "is_a_saddle": true, "energy_kJ_per_mol": 46.6, "changing_bonds_ang": ["N–H 1.25", "O–H 1.25"]}, {"between": ["an adduct", "an adduct"], "is_a_saddle": true, "energy_kJ_per_mol": 48.0, "changing_bonds_ang": ["N–H 1.26", "O–H 1.23"]}, {"between": ["intermediate 1", "a side reaction's product"], "is_a_saddle": true, "energy_kJ_per_mol": 48.8, "changing_bonds_ang": ["Si–N 1.98", "N–H 1.31", "O–H 1.18"]}, {"between": ["an adduct", "an adduct"], "is_a_saddle": true, "energy_kJ_per_mol": 51.9, "changing_bonds_ang": ["Si–O 2.83"]}, {"between": ["the reactants' complex", "an adduct"], "is_a_saddle": true, "energy_kJ_per_mol": 58.0, "changing_bonds_ang": ["Si–O 2.12", "O–H 1.25", "O–H 1.17"]}]}, "starts_in_the_search": 9542, "series": ["Si(NH₂)–NHSiH₃, with NH₂ or NHSiH₃ on the centre, in which what changes is the number of NHSiH₃ groups on the centre", "Si(NHSiH₃)₂(NH₂)–NHSiH₃ with each etchant"], "structures_ang": {"the separate cluster": ["N -1.683 1.967 0.838", "Si -0.598 0.756 0.290", "N 0.693 1.296 -0.725", "Si 1.184 0.576 -2.216", "N 0.126 0.011 1.661", "Si 1.791 -0.418 1.836", "N -1.451 -0.433 -0.621", "Si -1.485 -2.130 -0.303", "H -1.323 2.717 1.427", "H -2.371 2.342 0.186", "H 1.184 2.150 -0.459", "H 2.419 1.266 -2.667", "H 1.474 -0.873 -2.068", "H 0.166 0.707 -3.294", "H -0.473 -0.176 2.466", "H 2.691 0.764 1.925", "H 2.274 -1.250 0.705", "H 1.926 -1.196 3.094", "H -2.026 -0.116 -1.403", "H -2.265 -2.776 -1.390", "H -2.129 -2.464 0.996", "H -0.123 -2.722 -0.276"], "the reactants' complex": ["N -0.671 -0.704 -1.935", "Si -1.182 0.298 -0.614", "N -0.276 -0.191 0.753", "Si -0.807 -0.315 2.384", "N -0.829 1.941 -0.990", "Si 0.168 3.006 -0.069", "N -2.866 0.244 -0.246", "Si -3.892 1.609 0.013", "O 2.130 -0.902 -1.643", "O 2.183 -1.437 -0.280", "O 4.309 -2.991 -0.329", "O 3.346 0.473 1.116", "O 0.525 -3.497 -0.190", "H -0.922 -1.693 -1.877", "H -0.907 -0.370 -2.871", "H 0.649 -0.599 0.535", "H -1.549 0.902 2.800", "H 0.385 -0.475 3.257", "H -1.707 -1.476 2.635", "H -1.213 2.330 -1.853", "H 1.600 2.600 -0.052", "H -0.271 3.098 1.346", "H 0.083 4.353 -0.687", "H -3.305 -0.672 -0.148", "H -3.367 2.520 1.062", "H -4.089 2.426 -1.214", "H -5.218 1.100 0.448", "H 1.150 -0.812 -1.803", "H 3.509 -2.378 -0.315", "H 5.068 -2.411 -0.172", "H 2.841 1.278 0.929", "H 2.887 -0.243 0.576", "H 1.070 -4.284 -0.331", "H 1.168 -2.725 -0.238"], "saddle 1": ["N -0.499 0.679 -1.973", "Si -0.233 0.553 -0.257", "N -1.664 0.449 0.740", "Si -1.887 -0.355 2.254", "N 0.345 2.181 0.091", "Si -0.089 3.167 1.427", "N 1.101 -0.386 0.293", "Si 2.554 0.255 0.960", "O -2.323 -1.720 -1.054", "O -0.890 -1.762 -0.791", "O 0.512 -2.544 -2.900", "O -0.483 -3.678 0.930", "O 1.865 0.003 -3.276", "H -0.810 1.597 -2.289", "H -1.075 -0.043 -2.401", "H -2.348 1.186 0.554", "H -0.582 -0.780 2.810", "H -2.551 0.569 3.210", "H -2.749 -1.563 2.145", "H 0.958 2.616 -0.599", "H -1.469 3.727 1.343", "H 0.852 4.316 1.498", "H -0.022 2.422 2.711", "H 1.049 -1.399 0.218", "H 2.357 1.015 2.222", "H 3.433 -0.906 1.269", "H 3.297 1.143 0.026", "H -0.656 -2.917 0.281", "H -0.060 -2.250 -2.129", "H 1.055 -1.756 -3.101", "H -2.576 -0.962 -0.483", "H -0.053 -3.261 1.690", "H 1.053 0.323 -2.784", "H 2.587 0.082 -2.636"], "intermediate 1": ["N -0.516 0.662 -2.002", "Si -0.326 0.365 -0.275", "N -1.761 0.480 0.768", "Si -2.074 -0.406 2.216", "N 0.300 2.038 0.069", "Si 0.007 2.995 1.453", "N 1.101 -0.427 0.345", "Si 2.570 0.376 0.730", "O -2.260 -1.537 -1.079", "O -0.885 -1.481 -0.626", "O 0.740 -2.569 -2.568", "O -0.532 -3.699 0.868", "O 1.865 -0.015 -3.236", "H -0.738 1.621 -2.264", "H -1.128 0.028 -2.513", "H -2.238 1.381 0.733", "H -0.822 -0.866 2.869", "H -2.813 0.471 3.161", "H -2.907 -1.620 1.992", "H 0.806 2.506 -0.682", "H -1.349 3.627 1.495", "H 0.993 4.109 1.516", "H 0.116 2.209 2.711", "H 1.149 -1.444 0.343", "H 2.529 1.247 1.934", "H 3.563 -0.699 1.026", "H 3.147 1.183 -0.381", "H -0.667 -2.863 0.349", "H 0.123 -2.208 -1.887", "H 1.239 -1.779 -2.861", "H -2.655 -0.833 -0.514", "H -0.199 -3.402 1.727", "H 1.031 0.303 -2.769", "H 2.590 0.245 -2.648"], "saddle 2": ["N -1.590 -1.454 0.251", "Si -0.238 -0.432 -0.214", "N 1.334 -1.076 -0.676", "Si 1.620 -1.706 -2.263", "N -0.792 -0.261 -1.938", "Si -0.717 1.133 -2.931", "N 0.252 -0.316 1.697", "Si 1.445 -1.227 2.573", "O -0.336 1.314 -0.163", "O 0.354 1.972 0.945", "O -3.465 0.382 1.436", "O -1.971 2.694 2.108", "O 2.774 1.562 -0.341", "H -2.122 -1.913 -0.485", "H -1.475 -2.094 1.035", "H 1.991 -1.421 0.021", "H 1.799 -0.679 -3.318", "H 2.923 -2.433 -2.165", "H 0.626 -2.702 -2.740", "H -1.421 -0.983 -2.286", "H 0.622 1.775 -2.910", "H -0.985 0.718 -4.341", "H -1.714 2.203 -2.633", "H -0.625 -0.316 2.228", "H 1.458 -0.822 4.002", "H 1.193 -2.693 2.514", "H 2.783 -0.968 1.987", "H 0.470 0.957 1.558", "H -2.933 1.172 1.678", "H -2.821 -0.240 1.012", "H -1.070 2.500 1.730", "H -1.828 2.778 3.063", "H 2.005 1.903 0.171", "H 2.456 0.674 -0.604"], "intermediate 2": ["N -0.983 -1.864 -0.326", "Si -0.048 -0.386 -0.416", "N 1.700 -0.395 -0.432", "Si 2.595 -0.549 -1.906", "N -0.259 -0.120 -2.172", "Si -0.538 1.387 -2.941", "N -0.001 -0.567 1.748", "Si 1.195 -1.442 2.701", "O -0.792 1.123 -0.125", "O -0.571 1.885 1.104", "O -3.500 -1.035 0.836", "O -2.888 1.370 2.169", "O 1.948 2.501 0.567", "H -1.197 -2.320 -1.210", "H -0.752 -2.573 0.368", "H 2.243 -0.592 0.406", "H 2.589 0.669 -2.754", "H 4.010 -0.778 -1.493", "H 2.202 -1.705 -2.753", "H -0.421 -0.939 -2.757", "H 0.417 2.435 -2.500", "H -0.348 1.199 -4.409", "H -1.910 1.951 -2.777", "H -0.945 -0.892 1.979", "H 0.905 -1.346 4.151", "H 1.174 -2.863 2.283", "H 2.523 -0.850 2.422", "H -0.038 0.467 1.917", "H -2.656 -1.308 0.398", "H -3.284 -0.188 1.291", "H -1.991 1.637 1.772", "H -3.504 2.065 1.898", "H 2.140 1.648 0.135", "H 0.986 2.376 0.827"], "saddle 3": ["N -1.357 -1.514 -0.207", "Si -0.167 -0.257 -0.456", "N 1.521 -0.646 -0.588", "Si 2.274 -0.958 -2.118", "N -0.507 0.106 -2.151", "Si -0.509 1.666 -2.870", "N 0.087 -0.583 1.883", "Si 1.187 -1.675 2.686", "O -0.541 1.323 0.017", "O 0.014 1.966 1.210", "O -3.521 -0.322 1.139", "O -2.327 1.865 2.520", "O 2.508 2.117 0.395", "H -1.747 -1.914 -1.060", "H -1.146 -2.268 0.443", "H 2.043 -0.988 0.216", "H 2.455 0.259 -2.947", "H 3.629 -1.492 -1.806", "H 1.575 -1.976 -2.944", "H -0.881 -0.645 -2.731", "H 0.694 2.451 -2.498", "H -0.502 1.493 -4.350", "H -1.698 2.507 -2.551", "H -0.881 -0.723 2.181", "H 2.549 -1.427 2.153", "H 1.219 -1.502 4.162", "H 0.776 -3.066 2.377", "H 0.269 0.439 1.993", "H -2.774 -0.739 0.622", "H -4.121 0.030 0.465", "H -2.757 1.116 2.053", "H -1.439 1.953 2.071", "H 1.567 2.149 0.753", "H 2.507 1.256 -0.060"], "the products' complex": ["N -0.338 -2.236 1.657", "Si 0.531 -0.821 0.503", "N -0.139 0.405 1.545", "Si 0.054 2.099 1.289", "N -0.405 -1.394 -0.854", "Si -0.152 -0.911 -2.491", "N -3.192 0.147 -0.279", "Si -3.693 0.494 1.332", "O 2.745 0.499 -0.387", "O 1.293 0.385 -0.562", "O 3.214 2.952 -1.119", "O 3.924 -0.670 -2.401", "O 1.980 -1.549 0.923", "H -0.118 -3.178 1.319", "H 0.006 -2.190 2.620", "H -0.656 0.143 2.381", "H -0.578 2.602 0.041", "H -0.637 2.777 2.424", "H 1.459 2.579 1.314", "H -1.082 -2.145 -0.725", "H -0.467 0.512 -2.773", "H -1.107 -1.722 -3.303", "H 1.200 -1.201 -3.033", "H -3.813 -0.424 -0.851", "H -3.121 1.782 1.794", "H -3.316 -0.533 2.348", "H -5.175 0.600 1.318", "H -1.359 -2.168 1.704", "H 3.020 2.003 -0.814", "H 2.828 3.511 -0.429", "H 3.430 -0.223 -1.635", "H 3.221 -1.038 -2.956", "H -2.224 -0.146 -0.434", "H 2.665 -0.942 0.534"]}, "run_times": ["search by a learned potential (OrbMol-v2) plus a model of solvation (34 atoms): 696 s on 32 vCPUs (AMD EPYC).", "convergence of saddles, with the descents to their ends, by B3LYP-D4 in C-PCM water, in PySCF, 11 runs (34 atoms): 454 to 1,805 s each on 16 vCPUs (AMD EPYC, Intel Xeon).", "relaxation of the lowest candidates by B3LYP-D4 in C-PCM water, in PySCF, 5 runs (34 atoms): 124 to 1,021 s each on 16 vCPUs (AMD EPYC, Intel Xeon).", "vibrations by B3LYP-D4 in C-PCM water, in PySCF, 7 runs (34 atoms): 1,201 to 1,687 s each on 32 vCPUs (AMD EPYC, Intel Xeon).", "def2-TZVPD single points in PySCF, in four functionals in SMD water, and in ωB97M-V also in C-PCM and a vacuum, 11 runs (34 atoms): 810 to 1,684 s each on 8 vCPUs (AMD EPYC, Intel Xeon).", "search by a learned potential (OrbMol-v2) plus a model of solvation, 3 runs (12 to 22 atoms): 154 to 445 s each on 16 vCPUs (AMD EPYC).", "relaxation of the lowest candidates by B3LYP-D4 in C-PCM water, in PySCF, 2 runs (19 to 22 atoms): 284 to 413 s each on 8 vCPUs (AMD EPYC, Intel Xeon).", "vibrations by B3LYP-D4 in C-PCM water, in PySCF, 2 runs (19 to 22 atoms): 282 to 444 s each on 16 vCPUs (AMD EPYC, Intel Xeon).", "relaxation of the lowest candidates by B3LYP-D4 in C-PCM water, in PySCF, 3 runs (4 to 12 atoms): 19 to 139 s each on 4 vCPUs (AMD EPYC).", "vibrations by B3LYP-D4 in C-PCM water, in PySCF, 3 runs (4 to 12 atoms): 13 to 170 s each on 4 vCPUs (AMD EPYC).", "search by a learned potential (OrbMol-v2) plus a model of solvation, 2 runs (4 to 7 atoms): 22 to 60 s each on 4 vCPUs (AMD EPYC).", "def2-TZVPD single points in PySCF, in four functionals in SMD water, and in ωB97M-V also in C-PCM and a vacuum, 5 runs (4 to 22 atoms): 22 to 417 s each on 4 vCPUs (AMD EPYC, Intel Xeon)."]}